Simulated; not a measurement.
{"formula": "BaPtAs", "space_group": "P2_13", "property": "surface energy and work function", "of": {"face": "(2 1 0)", "termination": "Pt, with Pt at 0.34 Å and BaAs at 0.72 Å beneath it as cut"}, "method": {"name": "r²SCAN+rVV10 on a slab", "program": "dft", "known_error": "In our r²SCAN tests, work functions were 0.2 eV too low on average and up to 0.7 (37 faces of 16 crystals), and five elements' mean surface energies within 21% of measurement; compounds' are untested."}, "notes": ["The surface stress is rough: in our test on one face of a metal, it went from 0.8 to 1.9 N/m with the mesh and the thickness.", "The cut breaks 7.9 Ba–As (3.31 to 3.33 Å) and 4.0 Pt–As (2.44 Å) bonds per nm², for the two new faces together.", "The slab is bare and stoichiometric. A learned potential (PET-OMat) chose its cut and starting positions, from which r²SCAN+rVV10 relaxed it. A reconstruction may have been missed, and no other thickness was tried.", "The values leave out spin–orbit coupling."], "caution": "The crystal's structure or ground state is in some doubt; see the notes after the results.", "values": {"surface_energy_J_per_m2": 0.81, "work_function_eV": 3.05, "tensile_surface_stress_averaged_over_directions_N_per_m": 0.8, "outer_atoms_move_out_from_slab_middle_A": {"Pt": -0.81}}, "structure": {"cell": {"a": 6.728}, "sites": [["Ba", "4a", 0.1132, 0.1132, 0.1132], ["Pt", "4a", 0.4034, 0.4034, 0.4034], ["As", "4a", 0.8287, 0.8287, 0.8287]], "relaxed_in": "r²SCAN+rVV10", "starting_structure": "a calculated one from the Materials Project", "slab": {"atoms": 48, "thickness_A": 12.0, "surface_cell": {"a": 6.73, "b": 15.05, "gamma": 90.0}}}, "ground_state": {"method": "r²SCAN+rVV10", "program": "dft", "energy_above_hull_meV_per_atom": 0, "magnetic_order": "none"}, "notes_on_the_results": {"notes": ["The remaining notes are on the crystal's structure and ground state.", "Only estimates put some other structures of this formula higher, so one may still be lower. They rest partly on a stored DFT result in the DFT code's r²SCAN, shifted by a fit to the scale of the DFT code's r²SCAN+rVV10, and partly on a structure that a learned potential relaxed, and DFT didn't."]}, "run_times": {"this_property": ["The learned potential PET-OMat, first guess at the structure, which DFT may not use (12 atoms): 9 s on 4 vCPUs (Intel Xeon).", "The learned potential PET-OMat, screening and relaxations of candidate slabs, 3 runs (at most 112 atoms): from 37 s (1 face) to 2.1 min (9 faces) on 16 vCPUs (Intel Xeon), summing to 3.5 min.", "r²SCAN+rVV10 relaxation in a fixed cell, 4 runs (cell with vacuum, 5 steps): from 76 s (24 atoms, 36 k-points) to 2.0 min (48 atoms, 18 k-points) on 16 vCPUs (AMD EPYC), summing to 6.0 min.", "r²SCAN+rVV10 single point, 7 runs: from 38 s (12 atoms, 810 k-points) to 2.3 min (48 atoms, 36 k-points, cell with vacuum) on 16 vCPUs (AMD EPYC), summing to 8.9 min.", "Together these used 4.9 vCPU-hours.", "These runs were for 4 cuts of its faces together."]}}